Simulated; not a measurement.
{"formula": "CuSbS2", "space_group": "C2/c", "property": "orbital make-up of the electronic states", "method": {"name": "r²SCAN+rVV10, with Löwdin's projections of the states", "program": "our DFT code", "known_error": "In our tests on 61 crystals, our DFT code and VASP agreed within 0.05 eV on a centre and 1 point on a share nine times in ten, but another choice of orbitals often changes a share by 10 to 60% of itself, and typically moves a centre by 0.1 eV, or by 0.3 for an early metal's d and 0.7 for a metal's p."}, "notes": ["Our DFT code projects the states on free atoms' orbitals, made orthogonal by Löwdin's method, and our own script averages over energy, so counts and shares are approximate.", "A shell's centre is the mean energy of the middle 80% of its filled states, over all its element's atoms, and its marks are the means around their 10% and 90% points. Its count includes its share of the bonds, so a formally empty shell has one too.", "Energies are from the valence-band top, and states are counted down to −12 eV, or −17 for Sb 5s, Sb 5p and S 3p. A shell may have gaps between its marks, so its centre is a mean and needn't be a level. Weight in a distant band can pull a mark far out, and the centre too.", "The shares of the highest filled and the lowest empty state are means over any states that are degenerate with them. Those within 0.3 eV can differ, since a flatter band nearby can outweigh that state.", "The rest of the states lies in shells that aren't named, such as most elements' outer s, or in no orbital, as between the atoms. Most metals' empty p shells aren't projected on, so their neighbours' counts and shares take in part of that weight.", "These states are calculated without spin–orbit coupling, which would split Sb 5p.", "The remaining notes are on the crystal's structure and ground state.", "r²SCAN+rVV10 puts Cu's and Ag's filled d levels too high, so such a compound's gap is typically 0.6 to 1.1 eV too narrow, and can close."], "structure": {"cell": {"a": 18.972, "b": 5.432, "c": 8.691, "beta": 113.89}, "sites": [["Cu", "4a", 0, 0, 0], ["Cu", "4b", 0, 0.5, 0], ["Sb", "8f", 0.1726, 0.1206, 0.243], ["S", "8f", 0.0771, 0.2507, 0.9548], ["S", "8f", 0.2235, 0.4648, 0.8501]], "relaxed_in": "r²SCAN+rVV10", "starting_structure": "a calculated one from the Alexandria database"}, "values": {"filled_shells": {"Cu 3d": {"electrons_per_atom": 9.7, "centre_eV": -1.83, "lower_mark_eV": -3.4, "upper_mark_eV": -1.1}, "Sb 5s": {"electrons_per_atom": 1.8, "centre_eV": -8.56, "lower_mark_eV": -14.2, "upper_mark_eV": -1.8}, "Sb 5p": {"electrons_per_atom": 2.4, "centre_eV": null, "lower_mark_eV": null, "upper_mark_eV": -1.4}, "S 3p": {"electrons_per_atom": 4.6, "centre_eV": -3.17, "lower_mark_eV": -6.0, "upper_mark_eV": -1.0}}, "shares_within_0.3_eV_of_the_valence_band_top_percent": {"Cu 3d": 56, "S 3p": 33, "Sb 5p": 2, "Sb 5s": 1, "the rest": 9}, "shares_within_0.3_eV_of_the_conduction_band_bottom_percent": {"Sb 5p": 55, "S 3p": 23, "Sb 5s": 3, "Cu 3d": 2, "the rest": 17}, "shares_of_the_highest_filled_state_percent": {"Cu 3d": 54, "S 3p": 36, "Sb 5s": 1, "Sb 5p": 1, "the rest": 8}, "shares_of_the_lowest_empty_state_percent": {"Sb 5p": 59, "S 3p": 24, "Sb 5s": 3, "the rest": 14}}, "ground_state": {"method": "r²SCAN+rVV10", "program": "our DFT code", "energy_above_hull_meV_per_atom": 158, "magnetic_order": "none"}, "notes_on_the_results": {"notes": ["Part of Sb 5p lies far down, among the s bands, which pull its lower mark down to −11.9 eV, and can pull its centre too, which comes out at −4.40 eV, so neither is given as a value.", "The remaining notes are on the crystal's structure and ground state.", "The crystal's relaxation began in space group P-1 with 16 atoms in the primitive cell, and ended within 0.03 Å of the higher symmetry of space group C2/c.", "Another structure of this formula, a measured one (COD 9009503) in space group Pnma, lies 156 meV per atom below the crystal."]}, "run_times": {"this_property": ["Our DFT code, r²SCAN+rVV10 single point with density of states (16 atoms, 60 k-points, 539-point k-mesh for the density of states): 2.1 min on 16 vCPUs (Intel Xeon)."]}}